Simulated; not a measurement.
{"step": "NH2NH* → NH2N* + H*", "face": "HfN(100)", "about": "Part of a network of reactions for the thermal atomic layer deposition of HfN on itself. The slab was cut from the crystal at rev-vdW-DF2's lattice (a = 4.529 Å), and is 6.9 Å thick, with its lowest 50% of atoms held and Hf and N outermost. In rev-vdW-DF2 it had the lowest surface energy of 6 endings with the film's own formula, of 6 low-index faces that aren't polar, each in its smallest cell. In rev-vdW-DF2's tests of this slab with Cl, CO and an adatom, a finer k-mesh than the energies' moved an energy of adsorption by up to 0.02 eV (1.1%), a wider cell (where the site was the same) by 0.01 eV (0.6%), and more held layers by 0.07 eV (3.0%), where the percentages are of those energies' mean size. Its low work function can bring the program's warning of density in the vacuum, but 7.5 Å more vacuum moved the energies of NH₃, NH₂ and Br by at most 0.001 eV (0.1% of their binding). Vibrations are taken on a rigid slab, so by the reduced mass the stretch of a bond to one of its N, other than H's, can be a quarter or more too low.", "method": "Plane-wave PAW DFT in our DFT code. rev-vdW-DF2 made the structures and vibrations, from starts that learned potentials proposed, and r²SCAN+rVV10, optB88-vdW and RPBE are single points on those structures. optB88-vdW is close kin to rev-vdW-DF2, so their agreement shows little, and RPBE has no dispersion, so it binds large fragments too weakly. A star marks what is adsorbed. Each fragment is alone in its cell on a clean face, where a film that grows is crowded and rough. Energies are electronic, with no zero-point energy unless they say so. The slab is Hf40N40, with its lowest 40 atoms held, in a cell of 1.03 nm² by 25 Å, with a dipole correction. Its k-mesh is 2×2 shifted for structures and 3×3 for energies, which are extrapolated from a Gaussian smearing of 0.2 eV. Each energy had a search for lower electronic states. rev-vdW-DF2's also tested for a magnet, and the other methods have spin only where it found one. Wavenumbers are with the slab held still, so by the reduced mass the stretch of a bond to one of its atoms is too low, by up to about half where that atom is much the lighter. Reactants and products are each at their lowest found, and apart, from runs that aren't among those timed here. Atoms count as bonded within 1.22 times the sum of their covalent radii plus 0.1 Å, and hollows of different stacking aren't told apart.", "search": "The learned potential PET-MAD began 18 scans and 40 guesses with the bonds half made, and refined the lowest, which it also tried at 24 other places. Another learned potential climbed from 32 copies of the lowest tops. DFT tried 3 of the lowest paths, and a lower one may exist. Moves between sites and conformers are taken to be faster than the step. One calculator jumped between all these structures, which is the likely cause of any warning on its trajectory's energy.", "known_errors": ["Against 15 barriers of small molecules on Ru, Rh, Ir and NiAl, derived from measurements (three are those of functionals that match molecular beams, one of them RPBE), the mean absolute error was 0.41 eV (46% of the mean size) in rev-vdW-DF2, 0.50 (55%) in r²SCAN+rVV10, 0.35 (39%) in optB88-vdW and 0.16 (18%) in RPBE. On average rev-vdW-DF2 put the 7 from the gas 0.56 eV (77%) too low, the 5 splittings on the surface 0.29 eV (31%) too low and the 3 recombinations 0.28 eV (22%) too high. In rev-vdW-DF2, 29 differences between them of over 0.2 eV (0.87 on average) were 58% off, and 86% had the right sign. So rev-vdW-DF2 missed our pass mark (0.2 eV and 25%, with differences under 50% off and 85% right in sign). RPBE met it. Trends between faces are barely tested. No measured case had a halogen, a precursor or a large ligand, or was on Mo or a silicide.", "A random 162 steps were searched again on PET-MAD alone, about three times as hard and from another seed. In rev-vdW-DF2 its top was over 0.1 eV lower (about 14% of a typical barrier) in 24, and that much higher in 11. Only 10 of the lower ones were converged saddles that lead to the products, and those were at most 0.5 eV lower.", "As a test of the program alone, VASP made r²SCAN+rVV10 single points on the same structures for 1099 steps of smaller fragments without spin. Its barriers differed from our DFT code's by a mean 0.004 eV (0.6% of their mean size), and by at most 0.03."], "outcome": "The top is a saddle that was converged on DFT's forces, with a negative curvature along its mode. DFT relaxations from its two sides gave the structures before and after it. Those could stop at 0.05 eV/Å, so either may be a shelf and no true minimum.", "top_above_the_reactants_eV": {"rev-vdW-DF2": 1.8, "r²SCAN+rVV10": 1.8, "optB88-vdW": 1.8, "RPBE": 1.92, "range": "0.12 eV, 7% of their mean size (0.00 eV without RPBE)"}, "reaction_energy_eV": {"rev-vdW-DF2": 0.59, "r²SCAN+rVV10": 0.36, "optB88-vdW": 0.47, "RPBE": 0.57, "range": "0.23 eV, 46% of their mean size (0.23 eV without RPBE)", "signs": "agree"}, "rates": {"about": "By transition-state theory, at kT/h over the highest in free energy of the top and the two sides, with no tunnelling, diffusion or count of equivalent paths. Where two fragments meet, a constant is per site, and is to be multiplied by both coverages. The adsorbate's atoms vibrate harmonically on a rigid slab, with imaginary modes and those under 50 cm⁻¹ raised to that, which understates the entropy of what is loosely bound.", "°C": [200, 300, 400], "forward": {"rev-vdW-DF2_zero_point_change_to_the_top_eV": -0.16, "rev-vdW-DF2_prefactor_over_the_top_at_300_°C_per_s": "1.9e+12", "log10_rate_constant_per_s": {"rev-vdW-DF2": [-5.3, -2.2, 0.0], "r²SCAN+rVV10": [-5.2, -2.2, 0.0], "optB88-vdW": [-5.3, -2.2, 0.0], "RPBE": [-6.5, -3.2, -0.9], "range": [1.3, 1.0, 0.9], "range_without_RPBE": [0.1, 0.0, 0.0]}}, "backward": {"rev-vdW-DF2_zero_point_change_to_the_top_eV": 0.0, "rev-vdW-DF2_prefactor_over_the_top_at_300_°C_per_s": "6.0e+12", "log10_rate_constant_per_s": {"rev-vdW-DF2": [-0.2, 2.1, 3.7], "r²SCAN+rVV10": [-2.5, 0.1, 2.0], "optB88-vdW": [-1.4, 1.1, 2.8], "RPBE": [-1.6, 0.9, 2.7], "range": [2.3, 2.0, 1.7], "range_without_RPBE": [2.3, 2.0, 1.7]}}}, "in_rev-vdW-DF2": {"apart": {"NH2NH*": "N to 1 Hf (×2)", "H*": "H to 1 Hf", "NH2N*": "N to 2 Hf; N to 1 Hf"}, "along_the_path": {"before": {"eV_against_the_top_on_the_structures_mesh": -1.17, "parting_N1–H2_Å": 1.03, "bonded": "N to 2 Hf; N to 1 Hf"}, "top": {"eV_against_the_top_on_the_structures_mesh": 0.0, "parting_N1–H2_Å": 1.5, "bonded": "N to 2 Hf; H to 1 Hf; N to 1 Hf"}, "after": {"eV_against_the_top_on_the_structures_mesh": -1.1, "parting_N1–H2_Å": 2.71, "bonded": "N to 2 Hf; H to 2 Hf; N to 1 Hf"}}, "at_the_top": {"bonds_to_the_slab_Å": {"N1–Hf(s)": [2.15, 2.29], "H2–Hf(s)": [2.05], "N3–Hf(s)": [2.34]}, "own_bonds_Å": {"N1–N3": 1.44, "N3–H4": 1.03, "N3–H5": 1.03}, "bader_charge_e": -1.11, "bader_charges_e": {"N1": -0.84, "H2": -0.2, "N3": -0.77, "H4": 0.34, "H5": 0.36}, "work_function_eV": {"clean": 2.87, "with_it": 2.87}, "d_band_centre_of_the_bonded_atoms_when_clean_eV": 1.44, "largest_move_of_a_slab_atom_Å": 0.37, "wavenumbers_cm-1": "1354i 174 217 337 368 433 514 875 1042 1052 1158 1168 1522 3274 3362", "structure_Å": "N1 0.00 0.00 1.78; H2 0.76 1.29 1.67; N3 -1.18 0.62 2.31; H4 -1.94 -0.06 2.43; H5 -0.98 1.10 3.20; Hf(s) -0.66 1.53 0.21; Hf(s) 0.28 -1.32 0.11"}}, "run_times": ["a search for a fragment's poses with the learned potential PET-MAD (85 atoms): 356 s on 16 vCPUs (Intel Xeon).", "a search for a step's saddles with the learned potential PET-MAD (85 atoms): 762 s on 16 vCPUs (Intel Xeon).", "rev-vdW-DF2 search for a saddle and its ends in our DFT code, with the learned potential PET-MAD choosing the steps, 2 runs (85 atoms): 641 to 1,329 s each on 16 vCPUs (AMD EPYC, Intel Xeon).", "rev-vdW-DF2 relaxation of a slab in our DFT code (80 atoms): 41 s on 16 vCPUs (AMD EPYC).", "rev-vdW-DF2 single point on a slab in our DFT code, with a search for lower electronic states, 3 runs (80 to 85 atoms): 50 to 641 s each on 16 vCPUs (AMD EPYC, Intel Xeon).", "r²SCAN+rVV10 single point on a slab in our DFT code, with a search for lower electronic states, 2 runs (80 to 85 atoms): 185 to 239 s each on 16 vCPUs (AMD EPYC).", "optB88-vdW single point on a slab in our DFT code, with a search for lower electronic states, 2 runs (80 to 85 atoms): 68 to 117 s each on 16 vCPUs (AMD EPYC, Intel Xeon).", "RPBE single point on a slab in our DFT code, with a search for lower electronic states, 2 runs (80 to 85 atoms): 60 to 119 s each on 16 vCPUs (AMD EPYC, Intel Xeon).", "searches for saddles and their ends with a learned potential, and not DFT (85 atoms): 14 s on one shared H100.", "rev-vdW-DF2 force constants of an adsorbate by finite differences in our DFT code (85 atoms): 544 s on 16 vCPUs (AMD EPYC)."]}